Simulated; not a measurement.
{"material": "amorphous Si₆₀La₂₄Al₁₆ oxynitride with 59% N", "nominal_atomic_percent": {"Al": 6.69, "La": 10.04, "N": 34.31, "O": 23.84, "Si": 25.11}, "how_its_cells_were_made": "The learned potential PET-MAD-S 1.6 cooled 6 melts of about 102 atoms (starting temperature 3600 to 4300 K) at 80 to 95 K/ps, with its pressure corrected to DFT's, to 45% of their starting temperature, and then to 300 K in a few ps. VASP, in r²SCAN+rVV10 without spin, then relaxed each glass's atoms and volume at 0 K. Springs kept the hot anions from pairing. So fast a quench leaves more disorder than a real glass has, and the composition may really crystallise or unmix.", "cell": "Number 5 of 6. One cell's values scatter about the glass's.", "atoms_in_the_cell": {"Al": 7, "La": 10, "N": 35, "O": 23, "Si": 25}, "structure": {"method": "A learned potential's quench, last relaxed in r²SCAN+rVV10 by our DFT code.", "cubic_cell_side_angstrom": 10.807, "positions_angstrom": {"Al": [[0.64, 4.82, 9.89], [5.17, 6.81, 1.63], [2.79, 10.55, 10.27], [3.26, 9.39, 2.54], [8.68, 6.92, 5.62], [5.86, 10.66, 9.29], [9.85, 4.15, 1.84]], "La": [[10.23, 9.73, 4.49], [7.78, 2.66, 4.79], [1.64, 1.8, 3.31], [7.49, 2.42, 0.37], [6.8, 9.54, 6.25], [7.93, 5.95, 10.64], [2.6, 5.75, 2.76], [3.69, 3.92, 6.12], [0.54, 1.98, 7.2], [3.59, 3.02, 10.08]], "N": [[6.75, 9.14, 10.25], [5.3, 2.35, 1.31], [9.22, 7.26, 3.86], [2.94, 10.5, 8.33], [0.95, 0.25, 5.67], [5.53, 0.81, 7.7], [8.68, 0.68, 3.18], [6.89, 6.75, 2.27], [6.55, 10.68, 1.64], [7.98, 4.16, 2.05], [8.23, 5.62, 8.15], [5.07, 4.96, 2.17], [10.34, 1.53, 9.38], [2.83, 8.67, 6.28], [0.06, 6.89, 8.33], [4.13, 6.31, 5.04], [0.01, 5.03, 3.23], [6.23, 0.65, 4.42], [7.6, 0.8, 9.14], [4.0, 0.28, 2.7], [2.42, 5.29, 9.24], [9.9, 5.47, 5.93], [4.54, 0.29, 10.56], [6.59, 4.83, 4.5], [2.76, 7.73, 8.86], [3.7, 0.46, 5.63], [3.06, 2.38, 7.8], [7.23, 3.08, 7.13], [8.99, 0.06, 0.43], [4.93, 6.88, 10.51], [2.28, 6.68, 0.64], [5.15, 8.84, 8.21], [10.32, 2.31, 1.37], [0.56, 7.81, 2.26], [4.26, 2.69, 4.0]], "O": [[6.86, 7.16, 5.68], [6.47, 4.14, 9.52], [4.12, 7.87, 2.49], [2.21, 9.58, 3.92], [8.11, 0.71, 6.5], [2.5, 9.37, 0.89], [9.76, 9.74, 8.7], [8.96, 8.58, 6.19], [7.32, 9.15, 3.8], [1.8, 1.03, 0.11], [1.36, 6.97, 4.55], [8.49, 8.69, 1.64], [5.68, 5.26, 7.06], [10.12, 5.0, 0.28], [0.31, 0.07, 2.48], [9.0, 7.67, 10.04], [1.54, 3.89, 5.17], [0.59, 8.67, 10.34], [2.19, 6.05, 6.72], [10.75, 4.32, 8.29], [10.14, 2.88, 4.89], [2.87, 3.46, 1.9], [1.29, 3.32, 10.44]], "Si": [[7.69, 9.74, 0.71], [5.78, 5.96, 5.49], [2.38, 10.16, 5.44], [2.71, 7.11, 5.56], [9.23, 0.28, 9.51], [3.22, 6.61, 10.09], [1.36, 8.09, 0.85], [4.46, 3.35, 2.41], [9.76, 0.72, 1.88], [7.16, 10.75, 3.24], [7.14, 1.48, 7.61], [7.95, 7.87, 2.92], [3.43, 8.93, 7.88], [10.24, 8.27, 9.27], [5.02, 0.65, 1.34], [9.84, 5.53, 7.65], [10.78, 4.39, 4.88], [3.83, 0.9, 7.39], [6.73, 5.09, 2.84], [4.6, 1.01, 4.22], [5.62, 8.14, 9.63], [10.78, 6.78, 3.38], [0.46, 1.97, 10.71], [6.95, 4.51, 7.95], [1.75, 6.52, 8.2]]}}, "density": {"method": "The volume that VASP's r²SCAN+rVV10 gave after the learned potential's quench.", "known_error": "It was 4% from the measured density (root mean square) in 45 oxide glasses and dense films.", "g_per_cm3": 4.13}, "thermal_conductivity": {"method": "Calculated by the harmonic theory of Allen and Feldman, in r²SCAN+rVV10 without spin, by our plane-wave PAW DFT code. That relaxed the cell's atoms again at its volume, to 0.003 eV/Å, and found its force constants by perturbation theory, at 500 eV and Γ. They were interpolated to 4×4×4 wavevectors, with the long-ranged forces of the Born charges. A mode's diffusivity sums its couplings to the others by the heat flux, and we gave that sum's delta function a Gaussian's standard deviation of 1.5 meV, which is four spacings of the lower half of the modes. The modes have Bose–Einstein statistics, and the structure is frozen at every temperature. Anharmonicity, the long free paths of sound waves, any electrons' heat and a film's interfaces are left out.", "known_error": "It usually reads low, and it failed its check on films. For about 55 bulk oxide glasses at room temperature, it gave a median 0.8 of the measured value, and 0.65 to 1.1 for eight in ten. About a quarter of those were measured as diffusivities, which we multiplied by our own heat capacities. For 19 oxide and nitride films the median was 0.8 too, but that range was 0.5 to 1.6, and it predicted the changes between one laboratory's films no better than assuming none. In–Zn and In–Ga–Zn oxides read 0.45 to 0.75, and no oxide of Hf or Zr could be checked. Other temperatures are nearly unchecked, and the cold values can be much lower still, as Si₃N₄'s was at 100 K.", "at_300_k_w_per_m_k": 0.891, "along_x_y_and_z_at_300_k_w_per_m_k": [0.903, 0.85, 0.921], "by_temperature_w_per_m_k": {"100 K": 0.382, "150 K": 0.57, "200 K": 0.71, "250 K": 0.814, "300 K": 0.891, "400 K": 0.993, "500 K": 1.05, "600 K": 1.09}}, "dielectric_response": {"method": "Perturbation theory in r²SCAN+rVV10 by our DFT code, on a shifted 2×2×2 mesh, with the ions' part from the harmonic modes at Γ. One soft mode can dominate that part in a cell.", "known_error": "These weren't themselves checked against measurements. In 356 oxide cells both constants were a median 2% above those of a method in VASP, whose static constant erred by about 25% against measured oxides. That one was 1.6 to 1.8 times too high for five of nine films with much La or Zr, and only 0.4 to 0.6 of the four highest measured constants, those of Nb₂O₅, SrTa₂O₆, LaLuO₃ and a bismuth borate.", "electronic_dielectric_constant": 4.11, "static_dielectric_constant": 16.0, "mean_born_charges_e": {"Al": 2.8, "La": 4.04, "N": -2.55, "O": -2.17, "Si": 3.17}}, "run_times": ["r²SCAN+rVV10 relaxation, perturbation theory with a field and Allen–Feldman sums in our DFT code (100 atoms): 499 s on 16 vCPUs (AMD EPYC)."]}